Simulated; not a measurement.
{"formula": "Na2Gd2MgSi4O12F2", "space_group": "P2_1/c", "property": "magnetic ground state among collinear orders", "method": {"name": "r²SCAN", "program": "dft", "known_error": "On compounds whose moments are Gd's in our tests, it told rightly whether a magnet has a net moment or is an antiferromagnet in 74 of 88, and gave a net moment to 14 of the 68 antiferromagnets. Its competing phases and elements may have used any of our builds. Put on one zero, their energies agreed within 0.13 meV per atom in nine of ten, but about one magnetic run in fifty ended in another state."}, "notes": ["The moments are spins alone, and a site's is that within a sphere whose radius is about 0.4 of its atom's shortest bond.", "The gap in r²SCAN is typically 20 to 30% too narrow, by our tests."], "caution": "Some of these results are doubtful; see the notes after them.", "values": {"magnetic_order": "antiferromagnetic", "kind_of_order_is_decided_in_this_method": false, "net_moment_μB_per_formula_unit": 0.0, "site_moments_μB": {"Gd": [6.86, -6.86]}, "list_of_orders": [{"order": "spins opposed in all of the Gd–Gd pairs at 3.65 Å, none at 4.25 Å, all at 5.16 Å and half at 7.04 Å", "energy_meV_per_magnetic_atom": -0.8}, {"order": "spins opposed in all of the Gd–Gd pairs at 3.65 Å, none at 4.25 Å, none at 5.16 Å and half at 7.04 Å", "energy_meV_per_magnetic_atom": -0.8}, {"order": "the ground state's order (spins opposed in all of the Gd–Gd pairs at 3.65 Å, all at 4.25 Å, none at 5.16 Å and none at 7.04 Å)", "energy_meV_per_magnetic_atom": -0.7}, {"order": "spins opposed in all of the Gd–Gd pairs at 3.65 Å, all at 4.25 Å, none at 5.16 Å and all at 7.04 Å", "energy_meV_per_magnetic_atom": -0.7}, {"order": "parallel spins", "energy_meV_per_magnetic_atom": 0}]}, "structure": {"cell": {"a": 5.164, "b": 7.498, "c": 14.364, "beta": 90.23}, "sites": [["Na", "4e", 0.5009, 0.0392, 0.7886], ["Gd", "4e", 0.4855, 0.2291, 0.5428], ["Mg", "2a", 0, 0, 0], ["Si", "4e", 0.0241, 0.7402, 0.814], ["Si", "4e", 0.0373, 0.6291, 0.1148], ["O", "4e", 0.1398, 0.5409, 0.8466], ["O", "4e", 0.1383, 0.238, 0.9463], ["O", "4e", 0.1465, 0.7284, 0.2098], ["O", "4e", 0.1652, 0.6257, 0.3856], ["O", "4e", 0.2856, 0.2426, 0.6865], ["O", "4e", 0.2869, 0.5566, 0.0585], ["F", "4e", 0.3371, 0.5388, 0.5615]], "relaxed_in": "r²SCAN", "starting_structure": "a measured one from the Crystallography Open Database"}, "ground_state": {"method": "r²SCAN", "program": "dft", "energy_above_hull_meV_per_atom": 0}, "notes_on_the_results": {"notes": ["By their coarse meshes of k-points, the list's energies can be several meV off.", "The lowest orders that were compared lie within 1 meV per magnetic atom of each other, so in this method the crystal would order only below about 10 K, if at all, unless other pairs of spins couple more strongly.", "The magnetic order is undecided, since the lowest states are too close to rank with confidence. One of them has a net moment of 7.0 μB per formula unit, and the values are for another. Spins are opposed in all of the Gd–Gd pairs at 3.65 Å and in all at 4.25 Å. The spins form alternating (011) layers, 3.0 to 3.6 Å apart.", "This is the lowest state found from 14 collinear starts. The list's distances and energies, per Gd, are from rougher runs with fewer k-points, on the structure relaxed from parallel spins. With the full k-points, and relaxed only where that promised a gain, this state lies 0.7 meV per Gd below parallel spins. Relaxing this order promised next to no gain, so its structure is the one to which the parallel start relaxed. The order that is lowest in the list has no final run to set against this one, so the pattern of the opposed spins is in doubt. The list leaves out further states, from −0.7 up."]}}